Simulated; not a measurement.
{"material": "amorphous SiO₂/largely crystalline HfO₂ with an oxide layer of 50% B and 50% Pa, at 3.6×10¹⁴ cations/cm²", "family": "thinner and thicker dipole layers between amorphous silica and largely crystalline hafnia", "design": {"dopant": "Pa", "codopant": "B", "share": 50, "cations": 4}, "added_cations_1e14_per_cm2": {"B": 1.81, "Pa": 1.81}, "method": "Learned potentials made this structure. NEP89 quenched the two films, and PET-MAD relaxed them, and then, with every mass set to 25 u, melted the middle of the stack at 5000 K, held it at 3200 K for 4.5 ps, cooled it to 1400 K in 9 ps and then to 100 K, and relaxed it. r²SCAN at 500 eV (PAW, Γ point, dipole correction) then relaxed it for up to 12 steps, towards 0.12 eV/Å. Atoms tagged 0 stayed where the potentials put them, and those tagged 2 moved as one body. The undoped stacks' and crystalline oxides' values were calculated beforehand in the DFT code, with the same PAW files. A threshold shift is the vacuum step of a blank, which is the same stack with a layer of HfO₂, less this stack's. The blank's layer has as many cations as this one. What HSE06 adds to the blank is taken from a blank with eight. No cell was tested for whether bonds still join the silica to the hafnia.", "check_against_measurements": "At this dose the method failed its check. With La, Al and Y, mean shifts from the blank were 0.165 V off, where predicting no shift gives 0.166, though the three came out in the measured order. From the stack with no layer, which wasn't the check's zero, they were 0.05 V off. The measured values were interpolated or scaled from other doses, and the other elements and quantities are unchecked at this one. No measured shift was compared for B. No measured shift was compared for Pa.", "limits": "There is no silicon channel, gate metal or fixed charge, and the layer was put at the interface by hand. The potentials have no explicit long-range electrostatics. PET-MAD's energies favour large dipoles more than r²SCAN's do, so it probably exaggerates differences between layers. The slab's free faces can set its gap. The melt's height is fixed by an assumed volume for each oxide, which the added thickness mostly repeats.", "note": "This is one small glass. Its step scatters from glass to glass by 0.6 to 1.2 V, depending on the layer, so only the mean of many is a prediction. A state's shares are as the DFT code divides it among the atoms, and another division would give other shares.", "zero_of_the_shifts": "The blank only adds HfO₂ to HfO₂, which should shift nothing, yet its vacuum step lies 0.21 ± 0.05 V from that of the stack with no layer, for an unknown cause. So the zero of these shifts is unsure by about that much, and those from the blank were mostly more negative than the measured ones.", "threshold_shift_of_all_cells_V": {"mean": -0.231, "standard_error": 0.065, "cells": 126, "mean_from_the_stack_with_no_layer": -0.014}, "r2SCAN": {"vacuum_step_hafnia_less_silica_eV": -0.932, "slab_gap_eV": 2.803, "highest_filled_state_shares": {"O": 0.94, "Si": 0.0, "Hf": 0.05, "B": 0.0, "Pa": 0.01}, "lowest_empty_state_shares": {"O": 0.11, "Si": 0.0, "Hf": 0.01, "B": 0.0, "Pa": 0.88}, "threshold_shift_V": -0.319, "largest_force_left_eV_per_angstrom": 0.061, "dopants": {"B": {"effective_coordination_number": 2.98, "oxygen_bond_angstrom": 1.375, "share_of_its_oxygens_on_Si": 0.17, "share_of_its_oxygens_on_Hf": 0.67}, "Pa": {"effective_coordination_number": 4.13, "oxygen_bond_angstrom": 2.109, "share_of_its_oxygens_on_Si": 0.22, "share_of_its_oxygens_on_Hf": 0.67}}, "Si_O_Si_bridges": 45, "oxygens_on_one_Si": 6, "O_O_bonds": 0}, "structure_from_the_learned_potentials": {"cell_angstrom": [10.5, 10.5, 28.0], "elements": "O O Si O O O O O O Si Si Si Si O O Si O Si O O O Si Si O O Si O O Si O O O O Si O Si Si O O Si O O O O O O O O Si O O O Si O O O O Si Si Si Si O Si Si O O O O O Si O O Hf O O Hf O Hf Hf O O O Hf Hf O O Hf O Hf O Hf O O O Hf O Hf O O O O O Hf O O O O O O O O O O O O O O O O Hf O O Hf Hf O O O Hf O O Hf Hf O O O Hf O O Hf Hf O Hf Hf Hf O O B O Pa O O B Pa O O O", "tags": "110010010100100011101110111010101001111001101001011001010110000100111010212121212121211122222212111112212222111211112111111211222211222212212122111111111111", "positions_angstrom": [[8.53, 2.142, 12.382], [4.29, 8.363, 9.955], [0.344, 5.976, 6.27], [9.718, 9.804, 5.458], [4.309, 2.111, 10.302], [4.152, 6.838, 7.957], [7.251, 0.693, 5.343], [8.781, 4.459, 11.258], [0.529, 8.757, 7.577], [6.726, 10.012, 11.513], [0.458, 9.596, 8.949], [3.5, 6.407, 6.53], [5.624, 5.464, 11.888], [6.832, 5.11, 6.82], [0.654, 3.058, 8.001], [5.507, 4.121, 6.688], [6.789, 10.308, 9.886], [9.485, 8.723, 11.267], [7.954, 5.732, 9.171], [6.113, 8.684, 7.962], [1.695, 2.489, 10.186], [5.419, 3.214, 9.785], [8.301, 5.926, 10.747], [4.323, 5.068, 6.073], [0.347, 9.194, 12.061], [1.847, 9.545, 11.495], [6.048, 4.611, 13.2], [5.189, 3.599, 8.196], [0.47, 2.1, 9.261], [5.562, 2.706, 5.816], [6.924, 6.336, 11.46], [8.28, 10.356, 7.546], [6.242, 0.757, 12.451], [6.818, 10.139, 8.229], [4.544, 0.043, 5.426], [2.897, 2.035, 11.14], [3.105, 3.007, 13.972], [5.685, 8.863, 11.96], [9.599, 9.276, 9.749], [5.759, 1.071, 5.98], [3.595, 9.379, 7.577], [2.983, 8.627, 12.232], [6.966, 2.765, 10.188], [9.48, 6.137, 7.199], [5.149, 4.539, 10.658], [8.721, 3.647, 7.55], [3.735, 7.748, 5.568], [1.706, 9.203, 9.913], [0.486, 8.895, 5.943], [9.551, 2.235, 10.012], [9.359, 7.1, 11.127], [1.92, 6.02, 6.747], [4.563, 8.34, 8.381], [4.427, 2.061, 14.06], [1.916, 9.595, 5.498], [4.441, 6.551, 12.051], [0.292, 7.362, 5.373], [4.369, 8.068, 11.536], [5.667, 1.02, 13.984], [8.717, 0.44, 6.074], [3.476, 9.358, 5.948], [0.119, 4.393, 5.791], [10.071, 3.192, 6.785], [8.415, 2.9, 10.949], [9.642, 1.796, 6.073], [0.574, 0.648, 8.573], [8.668, 5.882, 14.01], [2.469, 0.538, 11.666], [5.104, 1.09, 17.02], [8.234, 5.179, 7.687], [8.193, 9.421, 11.936], [5.866, 0.78, 7.576], [6.656, 5.903, 21.131], [9.318, 7.767, 15.344], [4.907, 7.017, 20.84], [6.586, 7.032, 17.21], [6.655, 4.53, 22.603], [4.933, 4.412, 18.429], [1.409, 3.24, 22.231], [3.172, 5.505, 19.107], [3.158, 4.53, 22.602], [6.788, 0.33, 18.886], [8.408, 8.49, 22.227], [1.596, 4.302, 18.502], [1.41, 9.745, 20.644], [0.559, 0.722, 16.39], [8.28, 4.336, 18.462], [10.226, 5.516, 18.848], [3.156, 5.903, 21.128], [3.157, 9.78, 22.603], [10.157, 0.657, 21.127], [10.157, 4.533, 22.604], [3.157, 2.09, 22.657], [6.657, 7.339, 22.656], [1.36, 0.303, 18.209], [1.409, 4.494, 20.647], [9.971, 9.826, 15.434], [8.845, 2.897, 17.136], [10.433, 8.975, 17.472], [1.107, 2.423, 18.09], [7.015, 7.014, 15.218], [8.405, 4.495, 20.648], [8.408, 3.239, 22.23], [2.905, 9.654, 17.261], [10.157, 2.091, 22.655], [3.156, 7.339, 22.653], [4.907, 1.768, 20.84], [10.157, 7.342, 22.655], [8.282, 0.063, 16.669], [5.513, 8.629, 17.446], [0.892, 4.58, 16.566], [8.406, 9.744, 20.643], [2.845, 3.059, 12.365], [10.049, 0.463, 19.082], [3.767, 7.224, 15.016], [3.139, 0.763, 19.097], [8.407, 7.019, 20.839], [4.879, 5.897, 17.043], [6.662, 5.696, 18.907], [6.963, 1.714, 17.003], [8.281, 7.802, 18.099], [6.623, 3.11, 18.624], [0.33, 2.716, 16.035], [6.657, 0.654, 21.13], [9.401, 2.961, 14.443], [3.318, 3.861, 17.355], [10.156, 9.783, 22.596], [1.408, 8.49, 22.227], [4.907, 9.741, 20.646], [1.409, 1.771, 20.84], [8.567, 9.728, 18.484], [10.177, 6.922, 17.172], [4.908, 4.492, 20.645], [6.658, 2.089, 22.656], [6.658, 9.78, 22.602], [4.908, 8.487, 22.229], [1.598, 6.928, 16.703], [8.407, 1.77, 20.839], [3.157, 0.654, 21.131], [3.061, 5.62, 16.079], [1.407, 7.019, 20.838], [4.757, 10.231, 18.342], [10.156, 5.905, 21.131], [4.908, 3.238, 22.229], [6.257, 3.768, 16.278], [8.428, 5.546, 16.832], [9.128, 1.864, 13.599], [1.279, 9.265, 14.703], [7.452, 4.287, 14.781], [5.069, 10.108, 14.535], [1.831, 2.401, 14.766], [8.324, 6.94, 14.806], [3.258, 9.133, 15.188], [6.878, 1.697, 14.866], [9.476, 0.628, 14.017], [3.308, 4.515, 14.495]]}, "structure_after_r2SCAN": {"cell_angstrom": [10.5, 10.5, 28.0], "elements": "O O Si O O O O O O Si Si Si Si O O Si O Si O O O Si Si O O Si O O Si O O O O Si O Si Si O O Si O O O O O O O O Si O O O Si O O O O Si Si Si Si O Si Si O O O O O Si O O Hf O O Hf O Hf Hf O O O Hf Hf O O Hf O Hf O Hf O O O Hf O Hf O O O O O Hf O O O O O O O O O O O O O O O O Hf O O Hf Hf O O O Hf O O Hf Hf O O O Hf O O Hf Hf O Hf Hf Hf O O B O Pa O O B Pa O O O", "tags": "110010010100100011101110111010101001111001101001011001010110000100111010212121212121211122222212111112212222111211112111111211222211222212212122111111111111", "positions_angstrom": [[8.492, 2.333, 12.386], [4.295, 8.39, 9.949], [0.344, 5.976, 6.27], [9.718, 9.804, 5.458], [4.382, 2.049, 10.242], [4.152, 6.838, 7.957], [7.251, 0.693, 5.343], [8.824, 4.51, 11.134], [0.529, 8.757, 7.577], [6.744, 10.018, 11.507], [0.458, 9.596, 8.949], [3.5, 6.407, 6.53], [5.68, 5.49, 11.856], [6.832, 5.11, 6.82], [0.654, 3.058, 8.001], [5.507, 4.121, 6.688], [6.802, 10.302, 9.882], [9.494, 8.733, 11.239], [7.922, 5.791, 9.128], [6.113, 8.684, 7.962], [1.761, 2.459, 10.129], [5.457, 3.198, 9.766], [8.319, 5.978, 10.685], [4.323, 5.068, 6.073], [0.352, 9.193, 12.04], [1.86, 9.548, 11.496], [6.214, 4.703, 13.172], [5.189, 3.599, 8.196], [0.5, 2.094, 9.255], [5.562, 2.706, 5.816], [6.939, 6.4, 11.381], [8.28, 10.356, 7.546], [6.334, 0.795, 12.418], [6.818, 10.139, 8.229], [4.544, 0.043, 5.426], [2.967, 2.004, 11.068], [3.294, 3.139, 13.809], [5.667, 8.907, 11.978], [9.589, 9.308, 9.735], [5.759, 1.071, 5.98], [3.595, 9.379, 7.577], [2.993, 8.603, 12.219], [7.018, 2.772, 10.108], [9.48, 6.137, 7.199], [5.204, 4.496, 10.684], [8.721, 3.647, 7.55], [3.735, 7.748, 5.568], [1.704, 9.202, 9.914], [0.486, 8.895, 5.943], [9.603, 2.22, 10.044], [9.4, 7.118, 11.066], [1.92, 6.02, 6.747], [4.563, 8.34, 8.381], [4.646, 2.273, 13.932], [1.916, 9.595, 5.498], [4.47, 6.548, 11.995], [0.292, 7.362, 5.373], [4.391, 8.073, 11.517], [5.783, 1.126, 13.951], [8.717, 0.44, 6.074], [3.476, 9.358, 5.948], [0.119, 4.393, 5.791], [10.071, 3.192, 6.785], [8.44, 2.949, 10.888], [9.642, 1.796, 6.073], [0.574, 0.648, 8.573], [8.906, 5.938, 13.789], [2.519, 0.53, 11.643], [5.38, 1.321, 16.927], [8.234, 5.179, 7.687], [8.195, 9.386, 11.932], [5.866, 0.78, 7.576], [6.95, 5.994, 20.875], [9.632, 7.854, 15.051], [5.202, 7.108, 20.584], [6.851, 7.145, 16.954], [6.949, 4.621, 22.347], [5.259, 4.476, 18.158], [1.703, 3.331, 21.975], [3.454, 5.629, 18.827], [3.452, 4.622, 22.346], [7.103, 0.415, 18.65], [8.702, 8.581, 21.971], [1.907, 4.393, 18.307], [1.704, 9.836, 20.388], [0.722, 0.863, 16.18], [8.566, 4.475, 18.235], [10.524, 5.649, 18.608], [3.45, 5.994, 20.873], [3.451, 9.871, 22.347], [10.452, 0.748, 20.871], [10.451, 4.624, 22.348], [3.452, 2.181, 22.402], [6.952, 7.43, 22.4], [1.635, 0.374, 17.941], [1.703, 4.585, 20.391], [10.174, 9.951, 15.196], [9.137, 2.988, 16.974], [10.756, 9.034, 17.234], [1.408, 2.53, 17.856], [7.317, 7.151, 14.986], [8.7, 4.586, 20.392], [8.702, 3.33, 21.975], [3.206, 9.763, 17.007], [10.452, 2.182, 22.399], [3.451, 7.43, 22.398], [5.202, 1.859, 20.585], [10.452, 7.433, 22.399], [8.553, 0.123, 16.468], [5.854, 8.731, 17.315], [1.189, 4.826, 16.416], [8.7, 9.835, 20.387], [2.956, 3.095, 12.228], [10.334, 0.533, 18.824], [4.229, 7.253, 14.8], [3.392, 0.852, 18.854], [8.701, 7.11, 20.584], [5.163, 6.001, 16.828], [6.971, 5.804, 18.643], [7.273, 1.793, 16.909], [8.627, 7.84, 17.773], [6.961, 3.204, 18.505], [0.568, 2.855, 15.909], [6.951, 0.745, 20.875], [9.616, 3.017, 14.332], [3.617, 3.942, 17.113], [10.451, 9.874, 22.341], [1.703, 8.581, 21.971], [5.201, 9.832, 20.39], [1.703, 1.862, 20.584], [8.872, 9.757, 18.258], [10.509, 6.979, 16.85], [5.202, 4.583, 20.389], [6.952, 2.18, 22.401], [6.952, 9.872, 22.346], [5.202, 8.578, 21.974], [1.951, 7.22, 16.125], [8.701, 1.861, 20.584], [3.451, 0.745, 20.875], [3.353, 5.712, 15.855], [1.701, 7.11, 20.583], [5.016, 10.353, 18.109], [10.45, 5.996, 20.875], [5.202, 3.33, 21.973], [6.595, 3.951, 16.219], [8.786, 5.604, 16.512], [9.249, 1.962, 13.483], [1.486, 9.581, 14.418], [7.727, 4.372, 14.623], [5.066, 10.284, 14.516], [2.04, 2.577, 14.643], [8.609, 7.034, 14.559], [3.347, 9.004, 14.989], [7.046, 1.804, 14.777], [9.614, 0.707, 13.775], [3.495, 4.675, 14.235]]}, "run_times": ["melt and quench of 2 cells with the learned potential PET-MAD, 64 runs (156 atoms): 2,902 to 4,770 s each on 4 vCPUs (AMD EPYC).", "r²SCAN relaxation, 127 runs (156 atoms): 248 to 3,036 s each on 16 vCPUs (AMD EPYC, Intel Xeon).", "HSE06 single point, 4 runs (156 atoms): 382 to 562 s each on 16 vCPUs (AMD EPYC)."]}